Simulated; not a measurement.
{"formula": "Hf4BN2", "space_group": "Cmcm", "property": "Bader charges", "method": {"name": "r²SCAN, with Bader's analysis of the density", "program": "our DFT code", "known_error": "In our tests on over 100 crystals, our DFT code's and VASP's mean charges of an element differed by 0.01 e in the median, and by about 0.3 e at most, in perchlorates, where our DFT code's match a calculation with all the electrons."}, "notes": ["Sites are numbered by element in the order of the structure's list, and are given only where an element's atoms differ by 0.05 e or more.", "A Bader charge is not an oxidation state: in a salt it's usually smaller, and in an alloy it also counts how the atoms share the space.", "Our own script averages the atoms' charges, and gives any maximum of the density on a bond between two like atoms of a non-metal or metalloid to those atoms.", "Electrons between the atoms, as in an electride, count as an atom's unless the density has a maximum there.", "The values leave out spin–orbit coupling."], "structure": {"cell": {"a": 3.276, "b": 10.559, "c": 11.003}, "sites": [["Hf", "4a", 0, 0, 0], ["Hf", "4c", 0, 0.4441, 0.25], ["Hf", "8f", 0, 0.2719, 0.6165], ["B", "4c", 0, 0.1079, 0.25], ["N", "8f", 0, 0.3649, 0.0636]], "relaxed_in": "r²SCAN", "starting_structure": "a calculated one from the Alexandria database"}, "values": {"mean_charges_e": {"Hf": 1.52, "B": -2.11, "N": -1.99}, "charges_of_unlike_sites_e": {"Hf1": 1.66, "Hf2": 1.45, "Hf3": 1.5}, "mean_basin_volumes_Å3": {"Hf": 13.6, "B": 16.9, "N": 11.9}}, "ground_state": {"method": "r²SCAN", "program": "our DFT code", "energy_above_hull_meV_per_atom": 57, "magnetic_order": "none"}, "run_times": {"this_property": ["Our DFT code, r²SCAN single point with Bader charges (14 atoms, 450 k-points): 24 s on 16 vCPUs (AMD EPYC)."]}}